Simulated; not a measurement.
{"material": "amorphous GeO₂", "defect": "Rh in place of Ge", "method": "These results are calculated by density functional theory, in the hybrid HSE06 unless a key names another functional. The film is modelled by 6 periodic cells, with no surface, which were chosen from 11 for a low energy and a wide gap. First the learned potential PET-MAD-S 1.6 quenched them from the melt at about 60 K/ps, with springs to keep hot anions from pairing. r²SCAN then aged each by keeping whichever of over 100 local disturbances lowered it, and r²SCAN+rVV10 relaxed it to zero stress. Plain r²SCAN then relaxed its atoms once more. Each site is a random Ge atom of a cell. The film only relaxes about the defect, and isn't melted or annealed with it, so an impurity that was there during growth may be bonded otherwise. Our plane-wave PAW DFT code relaxed each charge at fixed volume and spin, first in r²SCAN (500 eV) from distorted starts and from the neighbouring charges' structures, and then in HSE06 (450 eV) from the best of those, at the k-point (¼, ¼, ¼), with Γ too for the band edges. Spin–orbit coupling and zero-point motion are left out. Charged cells have Kumagai and Oba's correction, and vertical levels that of Gake et al., both in our own code, with the film's dielectric constants from perturbation theory in r²SCAN, at Γ in one to three of its cells.", "known_error": "In our tests, mostly on vacancies, H and main-group guests in oxides and nitrides, a site's thermodynamic level in HSE06 moved by 0.05 eV in VASP at the same structures (root mean square), by 0.2 in a cell four times as large, and by 0.2 with 60% more starts, which moved a mean of six sites by 0.1. Most hardly moved, and a few by 1 eV or more. Those starts moved HSE06's vertical levels by 0.4 eV, and formation energies in both HSE06 and r²SCAN by 0.2, apart from two sites in Si₃N₄. Where we compared them, HSE06's gaps of such cells lay from about 1.5 eV under measured ones (SiO₂ and AlN) to about 1 over (Nb₂O₅), so whether a level near an edge is in a real film's gap isn't settled.", "check_against_measurements": "In HSE06, eleven vertical levels in amorphous oxides were 0.9 eV from measured absorption, photoemission and detrapping energies (root mean square), which misses our bar of 0.6, though an absorption also has the attraction that these leave out. The error in a change was 1.2 eV, against 2.1 for predicting none. HSE06's thermodynamic levels in two silicate glasses failed against redox potentials in melts: under 80% of pairs were in order, and changes were worse than predicting none. A melt compensates each charge and these cells don't, and the errors follow the defect's charge, by about 1 eV for each unit.", "definitions": "A level is the Fermi level at which two relaxed charges are equal in energy, whatever barrier lies between them. A vertical level keeps the atoms of its first charge, and has no attraction between electron and hole. Each method's edges are its own highest filled and lowest empty levels of the same cell with nothing added. They can be tail states, and they and the film's own traps can lie on the miscoordinated atoms that a fast quench leaves. U is the level at which a charge gains an electron less that at which it loses one. It is given only at sites where every carrier is on or beside the defect, and the spin on the Rh changes in both steps with no bond between anions made or broken, so its mean needn't be the difference of the mean levels. A carrier counts as spread if under about half of it lies in a sphere of 15 atoms' volume. So small a cell can't hold a shallow, hydrogen-like state. A state with no unpaired electron is spin-restricted. Each method has its own state of each charge, which is the lowest that it found, except that one with a spread carrier has to be 0.7 eV lower to count, and one with a carrier trapped elsewhere 0.5 eV. Charges that weren't tried can be lower, as the film itself can trap further carriers. A bond is any contact within 0.45 Å of the covalent radii's sum that no third atom bridges at over 80°. Formation energies have the Fermi level at the method's own valence edge, and exchange atoms with fcc Rh and Ge. They leave out what the glass itself gained, where undoing the defect shows a gain. If the Rh held all the change, its formal valence would be the charge plus 4. An atom's spin or share is that in its Voronoi cell.", "charges_tried": ["+1", "0", "−1", "−2"], "charges_left_out_as_too_large_for_the_cell": ["−3"], "site": "1 of 6", "place_angstrom": [8.21, 2.91, 2.11], "bonds_of_the_Ge_that_was_there_in_r2scan": "O at 1.74, O at 1.75, O at 1.75, O at 1.75 Å", "the_host_cells_atoms_by_number_of_bonds_in_r2scan": {"Ge": {"4": 36}, "O": {"2": 72}}, "structure_before_relaxing_made_from_the_r2scan_host": {"lattice_angstrom": [[11.444, -0.068, -0.373], [-0.068, 12.42, 0.459], [-0.373, 0.459, 12.699]], "positions_angstrom": {"Ge1": [3.76, 1.46, 8.54], "Ge2": [0.64, 10.19, 10.14], "Ge3": [9.76, 11.11, 5.65], "Ge4": [7.08, 12.01, 9.67], "Ge5": [5.91, 4.74, 8.58], "Ge6": [6.96, 0.12, 1.42], "Ge7": [3.32, 8.8, 7.38], "Ge8": [0.88, 7.41, 3.14], "Ge9": [10.49, 8.45, 7.55], "Ge10": [5.76, 1.45, 11.22], "Ge11": [6.03, 5.96, 5.7], "Ge12": [4.54, 4.21, 11.34], "Ge13": [0.27, 11.69, 3.42], "Ge14": [8.16, 3.76, 5.12], "Ge15": [1.44, 3.83, 12.11], "Ge16": [4.86, 7.42, 12.42], "Ge17": [2.68, 9.98, 2.54], "Ge18": [5.54, 9.24, 9.69], "Ge19": [11.09, 4.19, 6.23], "Ge20": [-0.17, 1.21, 6.78], "Ge21": [9.24, 10.26, 10.93], "Ge22": [9.39, 7.96, 2.38], "Ge23": [6.57, 2.08, 7.36], "Ge24": [7.41, 10.18, 3.67], "Ge25": [11.04, 1.77, 0.88], "Ge26": [1.26, 6.89, 6.11], "Ge27": [7.54, 7.35, 8.1], "Ge28": [0.89, 6.27, 0.23], "Ge29": [9.81, 11.58, 0.73], "Ge30": [2.2, 9.34, 12.5], "Ge31": [4.9, 8.51, 4.62], "Ge32": [7.41, 5.89, 1.35], "Ge33": [0.74, 2.91, 9.08], "Ge34": [9.13, 7.42, 12.09], "Ge35": [1.94, 11.64, 7.79], "O36": [2.0, 11.35, 3.38], "O37": [0.73, 11.54, 9.04], "O38": [10.75, 7.72, 3.42], "O39": [8.85, 8.56, 10.79], "O40": [8.56, 11.0, 12.35], "O41": [9.99, 7.98, 0.74], "O42": [-0.13, 2.69, 5.87], "O43": [2.2, 10.05, 10.9], "O44": [10.34, 1.03, 12.32], "O45": [4.0, 8.82, 8.98], "O46": [7.2, 0.84, 10.44], "O47": [-0.19, 7.68, 6.62], "O48": [9.27, 7.39, 8.2], "O49": [3.12, 3.36, 11.92], "O50": [4.82, 2.18, 7.36], "O51": [8.93, 3.19, 3.67], "O52": [0.53, 3.16, 10.78], "O53": [8.59, 9.48, 2.59], "O54": [8.43, 6.52, 2.62], "O55": [9.79, 12.65, 6.44], "O56": [5.65, 8.4, 11.22], "O57": [6.99, 0.42, 7.7], "O58": [0.75, 5.27, 5.72], "O59": [0.22, 4.37, 8.26], "O60": [11.0, 10.74, 1.7], "O61": [6.97, 1.68, 2.2], "O62": [11.59, 8.7, 8.89], "O63": [5.23, 5.09, 7.0], "O64": [6.9, 4.88, 4.66], "O65": [10.4, 6.26, 11.86], "O66": [4.81, 5.71, 12.12], "O67": [1.22, 12.79, 6.71], "O68": [9.61, 2.77, 1.06], "O69": [6.83, 8.86, 8.59], "O70": [6.88, 6.09, 9.13], "O71": [2.57, 7.23, 7.22], "O72": [4.83, 6.77, 4.71], "O73": [4.55, 9.16, 6.2], "O74": [8.69, -0.15, 1.33], "O75": [0.0, 0.98, 2.76], "O76": [1.9, 7.39, 4.55], "O77": [6.58, 8.83, 4.34], "O78": [4.05, 9.3, 3.34], "O79": [2.1, 10.03, 7.13], "O80": [0.99, 2.8, 0.84], "O81": [7.37, 2.39, 5.86], "O82": [7.71, 6.5, 12.42], "O83": [2.35, 2.47, 8.58], "O84": [0.73, 8.37, 12.38], "O85": [6.99, 3.35, 8.51], "O86": [9.37, 4.56, 6.12], "O87": [4.39, 1.25, 10.16], "O88": [9.79, 9.9, 6.9], "O89": [6.29, 11.24, 2.87], "O90": [8.56, 11.1, 9.56], "O91": [7.15, 7.08, 6.42], "O92": [11.1, 10.93, 4.53], "O93": [5.89, 3.14, 11.66], "O94": [1.48, 8.75, 2.23], "O95": [4.52, 4.48, 9.6], "O96": [3.01, 10.24, 0.84], "O97": [10.94, 10.61, 10.99], "O98": [3.29, 8.02, 12.79], "O99": [8.21, 11.12, 4.89], "O100": [0.92, 6.08, 1.99], "O101": [5.96, 0.07, 0.0], "O102": [3.44, 12.25, 8.41], "O103": [5.73, 10.94, 10.03], "O104": [7.15, 4.21, 1.62], "O105": [1.58, 5.57, 12.19], "O106": [-0.32, 1.65, 8.48], "O107": [6.05, 6.98, 1.27], "Rh108": [8.21, 2.91, 2.11]}}, "gap_in_hse06_ev": 5.41, "gap_in_r2scan_ev": 4.13, "levels": [{"charges": "+1/0", "above_valence_edge_in_hse06_ev": 1.73, "below_conduction_edge_in_hse06_ev": 3.67, "above_valence_edge_in_r2scan_ev": 1.16}, {"charges": "0/−1", "above_valence_edge_in_hse06_ev": 3.54, "below_conduction_edge_in_hse06_ev": 1.87, "above_valence_edge_in_r2scan_ev": 2.91}, {"charges": "−1/−2", "above_valence_edge_in_hse06_ev": 5.53, "below_conduction_edge_in_hse06_ev": -0.12, "above_valence_edge_in_r2scan_ev": 4.61, "notes_on_hse06": ["Here it lies above the conduction edge, so charge −2 is at best metastable."]}], "vertical_levels": [{"from_charge": "+1", "to_charge": "0", "above_valence_edge_in_hse06_ev": 3.11, "below_conduction_edge_in_hse06_ev": 2.29}, {"from_charge": "0", "to_charge": "+1", "above_valence_edge_in_hse06_ev": 0.68, "below_conduction_edge_in_hse06_ev": 4.73}, {"from_charge": "0", "to_charge": "−1", "above_valence_edge_in_hse06_ev": 4.64, "below_conduction_edge_in_hse06_ev": 0.77}, {"from_charge": "−1", "to_charge": "0", "above_valence_edge_in_hse06_ev": 2.52, "below_conduction_edge_in_hse06_ev": 2.88}, {"from_charge": "−2", "to_charge": "−1", "above_valence_edge_in_hse06_ev": 4.28, "below_conduction_edge_in_hse06_ev": 1.13}], "u_by_charge_in_hse06_ev": {"0": 1.81, "−1": 1.99}, "states_in_hse06": [{"charge": "+1", "unpaired_electrons": 0, "carriers": "on or beside the defect", "lowest_of_the_charges_tried_at_fermi_levels": "below 1.73 eV", "formation_energy_in_r2scan_ev": 4.14, "correction_included_in_hse06_ev": 0.36, "bonds_of_the_added_Rh": "O at 1.78, O at 1.81, O at 1.82, O at 1.88 Å", "other_minima": [{"uncorrected_energy_over_this_in_hse06_ev": 0.15, "unpaired_electrons": 2}, {"uncorrected_energy_over_this_in_hse06_ev": 0.16, "unpaired_electrons": 2}, {"uncorrected_energy_over_this_in_hse06_ev": 0.5, "unpaired_electrons": 4}], "unpaired_electrons_tried_in_either_method": [0, 2, 4], "starts": {"HSE06": 9, "r²SCAN": 18}, "largest_force_ev_per_angstrom": 0.019, "relaxed_positions_of_atoms_that_moved_over_0.15_angstrom": {"Ge6": [6.86, 0.04, 1.29], "Ge25": [11.13, 1.86, 0.8], "O36": [2.0, 11.52, 3.29], "O47": [-0.18, 7.51, 6.73], "O51": [8.81, 2.88, 3.71], "O60": [10.92, 10.9, 1.73], "O61": [6.72, 1.75, 1.82], "O68": [9.67, 2.99, 0.95], "O74": [8.62, 0.11, 1.23], "O77": [6.54, 8.93, 4.46], "O78": [4.0, 9.4, 3.45], "O82": [7.83, 6.38, 12.52], "O84": [0.81, 8.46, 12.51], "O86": [9.4, 4.58, 5.95], "O88": [9.82, 9.8, 6.76], "O94": [1.36, 8.93, 2.42], "O101": [5.88, -0.06, -0.12], "O104": [7.12, 4.16, 1.77], "Rh108": [8.25, 2.69, 2.04]}}, {"charge": "0", "unpaired_electrons": 1, "carriers": "on or beside the defect", "lowest_of_the_charges_tried_at_fermi_levels": "above 1.73 eV and below 3.54 eV", "formation_energy_in_r2scan_ev": 5.3, "bonds_of_the_added_Rh": "O at 1.85, O at 1.91, O at 1.91, O at 1.93, O at 2.36 Å", "atoms_with_most_spin": [{"atom": "Rh108", "spin": 0.61}, {"atom": "O61", "spin": 0.15, "from_the_added_atom_angstrom": 1.9, "bonds": "Ge at 1.74, Rh at 1.91 Å"}, {"atom": "O68", "spin": 0.15, "from_the_added_atom_angstrom": 1.9, "bonds": "Ge at 1.75, Rh at 1.93 Å"}], "other_minima": [{"uncorrected_energy_over_this_in_hse06_ev": 0.28, "unpaired_electrons": 3}, {"uncorrected_energy_over_this_in_hse06_ev": 1.1, "unpaired_electrons": 5}], "unpaired_electrons_tried_in_either_method": [1, 3, 5], "starts": {"HSE06": 3, "r²SCAN": 20}, "largest_force_ev_per_angstrom": 0.056, "relaxed_positions_of_atoms_that_moved_over_0.15_angstrom": {"Ge5": [6.0, 4.66, 8.47], "Ge6": [6.71, 0.1, 1.37], "Ge7": [3.28, 8.69, 7.51], "Ge13": [0.29, 11.87, 3.43], "Ge14": [8.06, 3.56, 4.9], "Ge15": [1.54, 3.95, 12.05], "Ge16": [5.0, 7.38, 12.38], "Ge19": [11.04, 4.13, 6.1], "Ge21": [9.22, 10.36, 11.08], "Ge25": [11.16, 2.0, 0.89], "Ge29": [9.72, 11.88, 0.78], "Ge30": [2.35, 9.38, 12.49], "Ge32": [7.49, 5.77, 1.42], "O36": [2.0, 11.51, 3.29], "O39": [8.83, 8.66, 10.98], "O40": [8.54, 11.22, 12.44], "O44": [10.31, 1.27, 12.37], "O45": [4.0, 8.67, 9.08], "O46": [7.09, 0.8, 10.33], "O51": [8.78, 2.69, 3.55], "O52": [0.58, 3.37, 10.71], "O56": [5.84, 8.34, 11.19], "O59": [0.11, 4.38, 8.15], "O60": [10.82, 10.99, 1.8], "O61": [6.45, 1.72, 1.95], "O64": [6.87, 4.77, 4.54], "O65": [10.51, 6.38, 11.89], "O66": [4.93, 5.7, 12.0], "O68": [9.84, 3.15, 1.06], "O69": [6.79, 8.76, 8.48], "O70": [6.97, 6.0, 9.04], "O73": [4.48, 9.05, 6.32], "O74": [8.5, 0.28, 1.25], "O75": [0.05, 1.17, 2.75], "O77": [6.53, 8.98, 4.56], "O78": [3.97, 9.35, 3.49], "O79": [2.09, 9.96, 7.3], "O80": [1.2, 2.84, 0.8], "O81": [7.24, 2.26, 5.71], "O82": [7.84, 6.41, 12.52], "O84": [0.85, 8.47, 12.53], "O85": [7.07, 3.27, 8.35], "O86": [9.32, 4.35, 5.85], "O91": [7.29, 6.94, 6.34], "O92": [11.15, 11.1, 4.54], "O94": [1.31, 8.95, 2.46], "O95": [4.65, 4.38, 9.54], "O98": [3.45, 8.06, 12.66], "O100": [1.03, 6.19, 2.05], "O101": [5.87, -0.13, -0.13], "O104": [7.11, 4.14, 1.76], "Rh108": [8.16, 2.55, 1.81]}}, {"charge": "−1", "unpaired_electrons": 0, "carriers": "on or beside the defect", "lowest_of_the_charges_tried_at_fermi_levels": "above 3.54 eV", "formation_energy_in_r2scan_ev": 8.22, "correction_included_in_hse06_ev": 0.25, "bonds_of_the_added_Rh": "O at 1.92, O at 1.93, O at 2.02, O at 2.04, O at 2.28 Å", "other_minima": [{"uncorrected_energy_over_this_in_hse06_ev": 0.19, "unpaired_electrons": 2}, {"uncorrected_energy_over_this_in_hse06_ev": 0.26, "unpaired_electrons": 0}, {"uncorrected_energy_over_this_in_hse06_ev": 0.68, "unpaired_electrons": 4}], "unpaired_electrons_tried_in_either_method": [0, 2, 4], "starts": {"HSE06": 4, "r²SCAN": 24}, "largest_force_ev_per_angstrom": 0.024, "relaxed_positions_of_atoms_that_moved_over_0.15_angstrom": {"Ge5": [6.03, 4.64, 8.44], "Ge6": [6.66, 0.15, 1.45], "Ge7": [3.27, 8.68, 7.49], "Ge11": [6.11, 5.86, 5.57], "Ge12": [4.68, 4.18, 11.27], "Ge13": [0.27, 11.89, 3.42], "Ge14": [8.05, 3.47, 4.78], "Ge15": [1.55, 3.92, 12.05], "Ge16": [5.01, 7.41, 12.35], "Ge19": [10.97, 4.13, 6.1], "Ge21": [9.23, 10.4, 11.11], "Ge22": [9.38, 7.87, 2.51], "Ge23": [6.57, 1.97, 7.22], "Ge25": [11.15, 2.08, 0.92], "Ge27": [7.6, 7.26, 7.98], "Ge29": [9.7, 11.94, 0.8], "O38": [10.75, 7.5, 3.51], "O39": [8.85, 8.7, 10.99], "O40": [8.54, 11.26, 12.45], "O42": [0.06, 2.67, 5.84], "O44": [10.31, 1.31, 12.39], "O45": [4.02, 8.65, 9.06], "O46": [7.07, 0.81, 10.32], "O47": [-0.13, 7.9, 6.62], "O49": [3.21, 3.44, 11.81], "O51": [8.82, 2.71, 3.45], "O52": [0.59, 3.34, 10.7], "O53": [8.67, 9.41, 2.82], "O56": [5.85, 8.39, 11.18], "O58": [0.54, 5.36, 5.67], "O59": [0.06, 4.39, 8.15], "O60": [10.79, 11.02, 1.79], "O61": [6.35, 1.66, 2.17], "O62": [11.48, 8.82, 8.96], "O64": [6.86, 4.73, 4.5], "O65": [10.48, 6.4, 11.86], "O66": [4.93, 5.75, 11.89], "O68": [9.92, 3.26, 1.07], "O69": [6.81, 8.74, 8.45], "O70": [7.01, 5.98, 9.01], "O71": [2.47, 7.14, 7.3], "O73": [4.46, 9.03, 6.29], "O74": [8.47, 0.32, 1.26], "O75": [0.1, 1.19, 2.76], "O77": [6.52, 8.96, 4.54], "O78": [3.94, 9.3, 3.47], "O79": [2.11, 9.98, 7.31], "O80": [1.26, 2.79, 0.79], "O81": [7.17, 2.22, 5.64], "O84": [0.84, 8.46, 12.51], "O85": [7.11, 3.26, 8.3], "O86": [9.25, 4.24, 5.87], "O89": [6.31, 11.06, 2.73], "O91": [7.29, 6.93, 6.3], "O92": [11.11, 11.11, 4.54], "O94": [1.27, 8.93, 2.47], "O95": [4.7, 4.33, 9.52], "O97": [10.93, 10.71, 11.11], "O98": [3.44, 8.06, 12.59], "O100": [1.09, 6.16, 2.0], "O101": [5.87, -0.12, -0.1], "O103": [5.72, 10.86, 9.87], "Rh108": [8.1, 2.54, 1.67]}}, {"charge": "−2", "unpaired_electrons": 1, "carriers": "on or beside the defect", "formation_energy_in_r2scan_ev": 12.83, "correction_included_in_hse06_ev": 1.02, "bonds_of_the_added_Rh": "O at 2.00, O at 2.01, O at 2.07, O at 2.08 Å", "atoms_with_most_spin": [{"atom": "Rh108", "spin": 0.82}], "other_minima": [{"uncorrected_energy_over_this_in_hse06_ev": 0.14, "unpaired_electrons": 3}], "unpaired_electrons_tried_in_either_method": [1, 3], "starts": {"HSE06": 3, "r²SCAN": 17}, "largest_force_ev_per_angstrom": 0.017, "relaxed_positions_of_atoms_that_moved_over_0.15_angstrom": {"Ge5": [5.94, 4.66, 8.38], "Ge6": [6.79, 0.38, 1.68], "Ge11": [6.21, 5.81, 5.48], "Ge12": [4.59, 4.28, 11.13], "Ge13": [0.33, 11.83, 3.48], "Ge14": [8.19, 3.41, 4.94], "Ge16": [4.9, 7.47, 12.28], "Ge21": [9.3, 10.49, 11.08], "Ge25": [11.18, 2.1, 1.13], "Ge27": [7.55, 7.29, 7.95], "Ge29": [9.69, 11.9, 0.94], "Ge32": [7.38, 5.74, 1.16], "O38": [10.6, 7.57, 3.43], "O39": [8.91, 8.81, 10.87], "O40": [8.63, 11.29, 12.45], "O42": [0.14, 2.7, 5.98], "O44": [10.12, 1.41, 12.62], "O47": [-0.13, 7.98, 6.59], "O49": [3.2, 3.49, 11.8], "O51": [9.15, 2.58, 3.83], "O54": [8.3, 6.46, 2.47], "O56": [5.7, 8.59, 11.2], "O58": [0.47, 5.37, 5.82], "O60": [10.96, 11.01, 1.76], "O61": [6.58, 1.83, 2.51], "O63": [5.35, 4.99, 6.77], "O64": [7.13, 4.75, 4.48], "O65": [10.38, 6.4, 11.78], "O66": [4.76, 5.93, 11.52], "O68": [10.21, 3.45, 1.41], "O70": [6.88, 6.03, 8.95], "O72": [5.01, 6.66, 4.52], "O73": [4.56, 8.93, 6.16], "O74": [8.49, -0.17, 1.61], "O75": [0.2, 1.13, 2.9], "O78": [3.93, 9.12, 3.34], "O80": [1.35, 2.62, 0.87], "O81": [7.05, 2.3, 5.69], "O82": [7.67, 6.69, 12.27], "O85": [7.03, 3.29, 8.36], "O86": [9.25, 4.18, 6.19], "O90": [8.62, 11.23, 9.66], "O91": [7.23, 7.0, 6.26], "O93": [5.93, 3.21, 11.45], "O94": [1.25, 8.87, 2.4], "O95": [4.54, 4.37, 9.36], "O97": [11.01, 10.76, 11.04], "O101": [5.99, 0.22, 0.09], "O103": [5.75, 10.94, 9.84], "O104": [7.04, 4.1, 1.1], "O107": [5.99, 6.84, 1.14]}}]}